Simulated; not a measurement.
{"formula": "VSbF2", "space_group": "C2/m", "property": "phonon spectrum", "method": {"name": "harmonic phonons by finite displacements in r²SCAN+U+rVV10", "program": "Our DFT code for the forces and phonopy 4.13 for the interpolation, with our own scripts for the force constants and sums", "known_error": "In our tests of r²SCAN, 11 of 136 crystals with a measured structure had an imaginary mode, and in 7 crystals whose lowest mode was at 20i to 73i cm⁻¹, VASP's lay within 9 cm⁻¹ of it."}, "notes": ["The force constants are from frozen waves at 14 distinct wavevectors, on a superlattice that is at least 12 Å across.", "The electrons are smeared by 0.15 eV, which weakens any anomaly that comes from the Fermi surface.", "The zone's boundary is listed only where a wave doubles the cell.", "r²SCAN can invent an imaginary mode in a magnetic metal: in our test it gave a stable ferromagnet (hcp Co) a large one, in two programs.", "The k-points can move a metal's low modes far: in our tests a denser mesh raised one by half in one metal, and made a large imaginary one real in another.", "The dispersion's lines are in the reciprocal axes of the conventional cell, and run from Γ up to the wave that doubles the primitive cell. A point with * is interpolated, which is least sure for the lowest branches, and can make a real mode imaginary.", "A negative frequency is an imaginary one.", "Wavevectors q are in the reciprocal axes of the conventional cell.", "The values leave out spin–orbit coupling.", "The remaining notes are on the crystal's structure and ground state.", "r²SCAN+U+rVV10 can choose the wrong magnetic order, or give one to a crystal that really has none.", "With a U, an order of the d orbitals can distort a crystal far more than it really does."], "caution": "Some of these results are doubtful; see the notes after them.", "values": {"has_imaginary_modes": true, "most_imaginary_frequency_cm-1": -77, "most_imaginary_at": "q = (1/2, 1/2, 0)", "highest_frequency_cm-1": 475, "optical_frequencies_at_gamma_cm-1": [16, 19, 56, 343, 348, 357, 405, 420, 431], "frequencies_at_zone_boundary_cm-1": {"q = (1/2, 1/2, 0)": [-77, -2, 41, 102, 163, 265, 292, 326, 371, 401, 412, 442], "q = (1/2, 1/2, 1/2)": [-77, 12, 42, 103, 163, 265, 292, 326, 371, 402, 412, 442], "q = (1, 0, 0)": [-75, 19, 40, 110, 154, 234, 305, 328, 365, 400, 411, 432], "q = (1, 0, 1/2)": [-75, 21, 40, 110, 155, 234, 304, 327, 365, 401, 411, 432], "q = (0, 0, 1/2)": [10, 12, 13, 15, 36, 43, 342, 348, 356, 406, 420, 432]}, "dispersion_cm-1": {"(ζ, 0, 0)": {"ζ = 0": [0, 0, 0, 16, 19, 56, 343, 348, 357, 405, 420, 431], "ζ = 1/4*": [7, 23, 38, 49, 62, 69, 348, 349, 356, 406, 419, 442], "ζ = 1/2": [-11, 27, 51, 89, 93, 144, 349, 352, 366, 383, 410, 464], "ζ = 3/4*": [-59, 23, 68, 90, 138, 205, 327, 339, 368, 388, 407, 451], "ζ = 1": [-75, 19, 40, 110, 154, 234, 305, 328, 365, 400, 411, 432]}, "(0, ζ, 0)": {"ζ = 0": [0, 0, 0, 16, 19, 56, 343, 348, 357, 405, 420, 431], "ζ = 1/4*": [24, 41, 58, 72, 94, 162, 337, 355, 365, 386, 420, 461], "ζ = 1/2": [-9, 28, 54, 82, 166, 250, 303, 350, 363, 393, 414, 442], "ζ = 3/4*": [-60, -32, 21, 97, 210, 210, 317, 324, 354, 402, 421, 422], "ζ = 1": [-75, 19, 40, 110, 154, 234, 305, 328, 365, 400, 411, 432]}, "(0, 0, ζ)": {"ζ = 0": [0, 0, 0, 16, 19, 56, 343, 348, 357, 405, 420, 431], "ζ = 1/8*": [3, 4, 11, 16, 19, 55, 343, 348, 357, 405, 420, 431], "ζ = 1/4*": [6, 7, 15, 18, 21, 52, 343, 348, 356, 405, 420, 431], "ζ = 3/8*": [9, 10, 14, 16, 31, 47, 343, 348, 356, 406, 420, 432], "ζ = 1/2": [10, 12, 13, 15, 36, 43, 342, 348, 356, 406, 420, 432]}}, "density_of_states": {"bin_width_cm-1": 25, "percent_of_modes": [7, 10, 6, 7, 2, 2, 3, 2, 2, 2, 1, 1, 4, 9, 11, 7, 10, 4, 4], "percent_imaginary": 5.9}, "mean_frequency_cm-1": null, "zero_point_energy_meV_per_atom": null, "vibrational_entropy_J_per_K_mol_atoms": null, "isochoric_heat_capacity_J_per_K_mol_atoms": null}, "structure": {"cell": {"a": 5.41, "b": 3.229, "c": 8.44, "beta": 91.14}, "sites": [["V", "2a", 0, 0, 0], ["Sb", "2c", 0, 0, 0.5], ["F", "4i", 0.3419, 0, 0.1158]], "relaxed_in": "r²SCAN+U+rVV10 (U = 1 eV on V)", "starting_structure": "a calculated one from the Alexandria database"}, "ground_state": {"method": "r²SCAN+U+rVV10", "program": "our DFT code", "energy_above_hull_meV_per_atom": 294, "magnetic_order": "antiferromagnetic"}, "notes_on_the_results": {"notes": ["The imaginary modes weren't calculated again with more k-points, although too few can make one where the bands are steep.", "There are imaginary modes at 11 of the 14 wavevectors that were calculated. The lowest calculated mode is 77i cm⁻¹ at q = (1/2, 1/2, 0). It has 100% of its kinetic energy on Sb, and moves the atoms mostly along a. Sb moves furthest. So the crystal, as calculated, would distort at 0 K, unless zero-point motion prevents it. Heat can make such a structure stable, which harmonic phonons can't show.", "The sums over the modes don't count as values, since they need every mode to be real. With every imaginary mode, which is 5.9% of all, taken as a real one of the same size, the sums over the zone give a mean frequency of 234 cm⁻¹, a zero-point energy of 43.5 meV per atom, and at 298 K an entropy of 34.3 and a heat capacity of 21.7 J/(K·mol of atoms). The lowest gap in the spectrum runs from 265 to 292 cm⁻¹.", "It's calculated as a metal, without LO–TO splitting, so if the real crystal has a gap, the top of each band of modes may be too low.", "The forces are those of its calculated antiferromagnetic order at 0 K.", "Its d or f orbitals are ordered, and how its modes split depends on which of their states the search found.", "The remaining notes are on the crystal's structure and ground state.", "The crystal's relaxation began in space group R-3m with 4 atoms in the primitive cell, and didn't keep that symmetry.", "The crystal comes out as a metal with its U, which suits insulators: a U favours moments, and an order of charges or orbitals that would open a gap can be missed."]}, "run_times": {"this_property": ["Our DFT code, r²SCAN+U+rVV10 single point, 83 runs (spin-polarised): from 24 s (8 atoms, 960 k-points) to 3.9 min (32 atoms, 240 k-points) on 16 vCPUs, summing to 2.8 h.", "phonopy, phonon spectrum and thermal properties from given force constants (4 atoms): 2 s on 4 vCPUs (AMD EPYC).", "phonopy, phonon density of states from given force constants (4 atoms): 1 s on 4 vCPUs (AMD EPYC).", "phonopy, phonon dispersion from given force constants (4 atoms): 1 s on 4 vCPUs (AMD EPYC).", "Together these used 45 vCPU-hours."]}}